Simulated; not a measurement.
{"material": "amorphous SiO₂/largely crystalline HfO₂ with an oxide layer of 75% Zr and 25% Nb", "family": "dipole layers between amorphous silica and largely crystalline hafnia", "design": {"dopant": "Nb", "codopant": "Zr", "share": 75}, "added_cations_1e14_per_cm2": {"Nb": 1.81, "Zr": 5.44}, "method": "Learned potentials made this structure. NEP89 quenched the two films, and PET-MAD relaxed them, and then, with every mass set to 25 u, melted the middle of the stack at 5000 K, held it at 3200 K for 4.5 ps, cooled it to 1400 K in 9 ps and then to 100 K, and relaxed it. r²SCAN at 500 eV (PAW, Γ point, dipole correction) then relaxed it for up to 12 steps, towards 0.12 eV/Å. Atoms tagged 0 stayed where the potentials put them, and those tagged 2 moved as one body. The undoped stacks' and crystalline oxides' values were calculated beforehand in the DFT code, with the same PAW files. A threshold shift is the vacuum step of a blank, which is the same stack with a layer of HfO₂, less this stack's.", "check_against_measurements": "This method missed its check: for six elements, differences between mean shifts were 0.32 V off, where 0.25 was allowed and predicting no change gives 0.44. That supports a large change's direction, and not its size. The other quantities are unchecked. No measured shift was compared for Nb. No measured shift was compared for Zr.", "limits": "There is no silicon channel, gate metal or fixed charge, and the layer was put at the interface by hand. The potentials have no explicit long-range electrostatics. PET-MAD's energies favour large dipoles more than r²SCAN's do, so it probably exaggerates differences between layers. The slab's free faces can set its gap. The melt's height is fixed by an assumed volume for each oxide, which the added thickness mostly repeats.", "note": "This is one small glass. Its step scatters from glass to glass by 0.6 to 1.2 V, depending on the layer, so only the mean of many is a prediction. A state's shares are as the DFT code divides it among the atoms, and another division would give other shares.", "zero_of_the_shifts": "The blank only adds HfO₂ to HfO₂, which should shift nothing, yet its vacuum step lies 0.26 ± 0.05 V from that of the stack with no layer, for an unknown cause. So the zero of these shifts is unsure by about that much, and those from the blank were mostly more negative than the measured ones. This layer's mean shift is negative from the blank and positive from the stack with no layer, so the calculation doesn't show which way it moves a threshold.", "threshold_shift_of_all_cells_V": {"mean": -0.087, "standard_error": 0.065, "cells": 128, "mean_from_the_stack_with_no_layer": 0.178}, "r2SCAN": {"vacuum_step_hafnia_less_silica_eV": -1.376, "slab_gap_eV": 3.549, "highest_filled_state_shares": {"Si": 0.01, "O": 0.96, "Hf": 0.01, "Zr": 0.02, "Nb": 0.01}, "lowest_empty_state_shares": {"Si": 0.0, "O": 0.33, "Hf": 0.07, "Zr": 0.01, "Nb": 0.59}, "threshold_shift_V": 0.415, "largest_force_left_eV_per_angstrom": 0.106, "dopants": {"Nb": {"effective_coordination_number": 4.59, "oxygen_bond_angstrom": 1.917, "share_of_its_oxygens_on_Si": 0.0, "share_of_its_oxygens_on_Hf": 0.7}, "Zr": {"effective_coordination_number": 4.06, "oxygen_bond_angstrom": 2.0, "share_of_its_oxygens_on_Si": 0.36, "share_of_its_oxygens_on_Hf": 0.32}}, "Si_O_Si_bridges": 43, "oxygens_on_one_Si": 10, "O_O_bonds": 0}, "structure_from_the_learned_potentials": {"cell_angstrom": [10.5, 10.5, 29.0], "elements": "Si O Si O O Si Si O Si O O O O Si O Si O O O O Si O Si O O Si Si Si O O O O Si O O Si O O O Si O O O Si O Si O O O O O O O Si Si O O O O O O O Si Si Si O Si O O Si O O Hf Hf Hf Hf Hf O O O Hf Hf O Hf Hf O O O O O O Hf O O O O O O Hf Hf O Hf O O O O O O Hf O O O Hf O Hf O Hf Hf O O O O O Hf O Hf O O O O O Hf Hf O Hf Hf O O O O O O O O O Zr O O O Zr O Zr Nb O O Zr O O O O O O O Zr Zr O Nb O O", "tags": "1111001010010000000001011110000101010010101000101011001100011111111100112221222221112211211212121111121211121212221211212212121212211221211121221111111111111111111111111", "positions_angstrom": [[7.086, 4.742, 8.987], [3.933, 3.529, 11.826], [0.138, 0.976, 11.304], [10.116, 9.962, 11.682], [0.617, 8.298, 5.602], [5.634, 7.336, 8.282], [7.136, 10.179, 11.395], [6.863, 6.361, 8.732], [9.455, 8.48, 11.318], [8.092, 10.269, 7.678], [0.619, 5.64, 5.737], [4.838, 7.98, 9.543], [3.835, 1.949, 5.111], [0.667, 4.243, 6.568], [4.625, 6.351, 7.456], [8.202, 0.136, 6.084], [4.425, 3.103, 7.353], [7.179, 9.641, 5.272], [0.771, 4.534, 8.166], [8.822, 2.155, 8.312], [4.677, 1.736, 8.191], [5.728, 4.212, 9.756], [8.435, 2.931, 6.945], [1.476, 8.662, 9.894], [7.296, 0.471, 12.782], [0.646, 7.436, 9.301], [4.264, 3.635, 10.251], [1.352, 7.004, 6.198], [7.817, 1.752, 5.961], [5.42, 7.312, 5.11], [9.778, 3.491, 6.245], [9.643, 7.909, 9.759], [3.579, 0.453, 5.754], [5.122, 5.245, 15.029], [2.006, 3.444, 6.135], [4.281, 9.277, 10.374], [9.753, 10.49, 5.603], [1.272, 7.04, 7.831], [1.015, 6.146, 10.166], [5.799, 8.831, 5.676], [4.067, 2.139, 9.636], [2.869, 7.014, 5.649], [1.318, 1.537, 12.248], [7.788, 0.97, 8.726], [6.238, 1.427, 8.515], [0.658, 9.84, 6.099], [8.382, 4.329, 9.942], [2.009, 0.063, 5.545], [0.622, 3.694, 10.561], [0.725, 9.852, 7.708], [7.962, 0.434, 10.205], [7.853, 8.706, 11.52], [3.978, 0.544, 7.332], [3.627, 3.347, 5.957], [10.483, 5.873, 12.91], [0.799, 0.798, 9.807], [5.976, 8.555, 7.269], [4.214, 4.76, 5.358], [7.401, 4.099, 7.468], [9.44, 4.757, 12.272], [10.102, 7.355, 12.302], [3.038, 4.531, 9.617], [5.95, 3.876, 15.191], [1.45, 4.716, 9.598], [9.498, 3.743, 11.008], [4.844, 2.706, 15.437], [1.618, 10.075, 9.142], [10.396, 5.994, 14.517], [4.566, 9.791, 5.194], [4.319, 6.324, 5.854], [9.428, 2.147, 11.386], [1.918, 7.723, 16.52], [6.756, 4.408, 22.358], [9.343, 2.655, 23.457], [4.093, 9.657, 23.449], [0.256, 6.382, 16.397], [9.346, 9.654, 23.454], [8.196, 0.908, 23.882], [5.347, 6.156, 21.874], [2.625, 6.157, 22.069], [1.509, 4.408, 22.361], [5.295, 6.224, 19.636], [9.27, 6.562, 17.868], [10.093, 2.668, 19.748], [9.342, 6.153, 23.456], [5.387, 4.41, 23.833], [6.542, 7.913, 20.224], [9.17, 4.587, 19.726], [0.137, 7.91, 23.823], [3.721, 9.758, 18.211], [9.668, 2.426, 14.531], [1.51, 7.908, 22.353], [1.272, 7.99, 20.206], [8.195, 4.408, 23.885], [1.529, 9.727, 14.493], [0.136, 4.403, 23.83], [4.21, 6.854, 17.689], [1.167, 0.905, 20.208], [2.618, 7.998, 18.557], [2.515, 0.955, 18.657], [6.56, 0.886, 20.196], [6.758, 7.903, 22.354], [9.952, 8.283, 15.944], [2.622, 2.66, 22.073], [6.461, 9.484, 18.187], [0.998, 2.66, 18.211], [6.933, 4.055, 16.464], [0.098, 2.65, 21.875], [5.264, 2.471, 19.747], [7.877, 6.154, 22.063], [1.271, 6.2, 18.423], [5.344, 2.666, 21.873], [6.76, 0.908, 22.355], [2.622, 9.658, 22.061], [10.307, 9.718, 19.762], [5.386, 0.909, 23.822], [7.695, 0.77, 18.097], [5.138, 9.676, 19.747], [8.196, 7.9, 23.882], [4.045, 7.929, 20.008], [7.872, 2.659, 22.068], [2.946, 7.911, 23.88], [2.714, 1.12, 16.635], [4.093, 2.659, 23.459], [1.138, 4.335, 20.194], [1.507, 0.907, 22.355], [1.213, 9.666, 18.198], [2.946, 0.906, 23.88], [5.737, 1.599, 17.966], [0.095, 9.659, 21.869], [5.387, 7.908, 23.826], [7.805, 7.98, 18.594], [8.23, 4.622, 17.791], [2.946, 4.411, 23.89], [4.095, 6.158, 23.459], [10.341, 6.25, 19.833], [5.345, 9.653, 21.866], [3.512, 2.845, 18.654], [8.545, 2.648, 18.273], [3.959, 0.87, 20.125], [0.102, 6.153, 21.876], [3.56, 5.164, 19.569], [0.136, 0.903, 23.829], [7.869, 9.655, 22.072], [6.153, 4.317, 20.082], [3.295, 9.189, 13.69], [1.947, 3.061, 14.593], [4.616, 10.216, 14.704], [9.998, 4.415, 16.705], [3.661, 6.228, 15.88], [8.982, 9.606, 18.14], [0.536, 2.692, 15.906], [0.714, 9.572, 16.146], [6.856, 3.323, 13.971], [9.2, 7.932, 20.083], [2.111, 3.34, 12.687], [10.444, 0.74, 16.356], [3.54, 8.94, 11.757], [2.267, 4.851, 16.646], [3.498, 7.409, 14.35], [5.614, 10.102, 10.834], [6.825, 6.195, 18.277], [9.166, 0.884, 19.874], [7.88, 1.672, 14.281], [4.679, 0.976, 16.233], [7.352, 0.897, 16.047], [2.275, 4.348, 18.567], [1.456, 5.223, 12.665], [3.244, 10.166, 9.436]]}, "structure_after_r2SCAN": {"cell_angstrom": [10.5, 10.5, 29.0], "elements": "Si O Si O O Si Si O Si O O O O Si O Si O O O O Si O Si O O Si Si Si O O O O Si O O Si O O O Si O O O Si O Si O O O O O O O Si Si O O O O O O O Si Si Si O Si O O Si O O Hf Hf Hf Hf Hf O O O Hf Hf O Hf Hf O O O O O O Hf O O O O O O Hf Hf O Hf O O O O O O Hf O O O Hf O Hf O Hf Hf O O O O O Hf O Hf O O O O O Hf Hf O Hf Hf O O O O O O O O O Zr O O O Zr O Zr Nb O O Zr O O O O O O O Zr Zr O Nb O O", "tags": "1111001010010000000001011110000101010010101000101011001100011111111100112221222221112211211212121111121211121212221211212212121212211221211121221111111111111111111111111", "positions_angstrom": [[7.06, 4.736, 8.983], [3.802, 3.518, 11.819], [0.099, 0.944, 11.27], [10.061, 9.932, 11.615], [0.617, 8.298, 5.602], [5.634, 7.336, 8.282], [7.054, 10.143, 11.349], [6.863, 6.361, 8.732], [9.388, 8.461, 11.259], [8.092, 10.269, 7.678], [0.619, 5.64, 5.737], [4.804, 7.94, 9.534], [3.835, 1.949, 5.111], [0.667, 4.243, 6.568], [4.625, 6.351, 7.456], [8.202, 0.136, 6.084], [4.425, 3.103, 7.353], [7.179, 9.641, 5.272], [0.771, 4.534, 8.166], [8.822, 2.155, 8.312], [4.677, 1.736, 8.191], [5.716, 4.201, 9.782], [8.435, 2.931, 6.945], [1.411, 8.658, 9.909], [7.125, 0.416, 12.75], [0.62, 7.423, 9.289], [4.235, 3.624, 10.263], [1.352, 7.004, 6.198], [7.817, 1.752, 5.961], [5.42, 7.312, 5.11], [9.778, 3.491, 6.245], [9.596, 7.87, 9.711], [3.579, 0.453, 5.754], [4.241, 5.072, 14.882], [2.006, 3.444, 6.135], [4.224, 9.234, 10.348], [9.753, 10.49, 5.603], [1.272, 7.04, 7.831], [0.998, 6.139, 10.165], [5.799, 8.831, 5.676], [4.06, 2.129, 9.636], [2.869, 7.014, 5.649], [1.279, 1.452, 12.247], [7.788, 0.97, 8.726], [6.238, 1.427, 8.515], [0.658, 9.84, 6.099], [8.382, 4.319, 9.899], [2.009, 0.063, 5.545], [0.654, 3.694, 10.592], [0.725, 9.852, 7.708], [7.923, 0.421, 10.206], [7.789, 8.68, 11.471], [3.978, 0.544, 7.332], [3.627, 3.347, 5.957], [10.38, 5.866, 12.871], [0.781, 0.797, 9.785], [5.976, 8.555, 7.269], [4.214, 4.76, 5.358], [7.401, 4.099, 7.468], [9.392, 4.73, 12.209], [10.041, 7.349, 12.255], [3.045, 4.538, 9.58], [5.165, 3.761, 15.078], [1.461, 4.72, 9.591], [9.486, 3.722, 10.954], [4.09, 2.555, 15.287], [1.587, 10.059, 9.136], [10.124, 5.952, 14.454], [4.566, 9.791, 5.194], [4.319, 6.324, 5.854], [9.425, 2.133, 11.308], [1.213, 7.664, 16.437], [5.875, 4.364, 22.257], [8.462, 2.611, 23.356], [3.212, 9.613, 23.349], [-0.484, 6.392, 16.341], [8.464, 9.61, 23.353], [7.315, 0.864, 23.781], [4.466, 6.112, 21.773], [1.744, 6.113, 21.968], [0.628, 4.364, 22.26], [4.468, 6.156, 19.525], [8.465, 6.573, 17.776], [9.266, 2.634, 19.635], [8.461, 6.109, 23.355], [4.506, 4.366, 23.732], [5.692, 7.877, 20.114], [8.342, 4.559, 19.607], [-0.745, 7.866, 23.722], [2.916, 9.683, 18.122], [8.972, 2.586, 14.47], [0.628, 7.864, 22.252], [0.417, 7.96, 20.093], [7.314, 4.364, 23.784], [0.971, 9.632, 14.367], [-0.745, 4.359, 23.73], [3.396, 6.696, 17.619], [0.319, 0.867, 20.092], [1.804, 7.941, 18.468], [1.689, 0.894, 18.55], [5.703, 0.849, 20.103], [5.877, 7.858, 22.254], [9.288, 8.283, 15.813], [1.741, 2.616, 21.972], [5.628, 9.466, 18.089], [0.188, 2.62, 18.09], [6.11, 4.022, 16.364], [-0.783, 2.606, 21.774], [4.403, 2.443, 19.652], [6.996, 6.11, 21.962], [0.466, 6.159, 18.345], [4.462, 2.622, 21.773], [5.878, 0.864, 22.254], [1.741, 9.614, 21.961], [9.477, 9.678, 19.647], [4.504, 0.865, 23.721], [6.891, 0.751, 18.062], [4.306, 9.619, 19.653], [7.315, 7.856, 23.781], [3.209, 7.856, 19.91], [6.991, 2.615, 21.967], [2.065, 7.867, 23.779], [1.953, 0.986, 16.527], [3.212, 2.615, 23.358], [0.294, 4.282, 20.095], [0.626, 0.863, 22.254], [0.4, 9.624, 18.079], [2.065, 0.862, 23.78], [4.952, 1.607, 17.881], [-0.786, 9.615, 21.768], [4.506, 7.864, 23.725], [6.976, 7.952, 18.491], [7.446, 4.598, 17.661], [2.064, 4.367, 23.789], [3.213, 6.114, 23.358], [9.49, 6.231, 19.728], [4.464, 9.609, 21.766], [2.685, 2.774, 18.521], [7.765, 2.623, 18.152], [3.115, 0.816, 20.013], [-0.779, 6.109, 21.775], [2.757, 5.046, 19.546], [-0.745, 0.858, 23.728], [6.988, 9.611, 21.972], [5.336, 4.264, 20.003], [2.784, 9.184, 13.546], [1.34, 3.059, 14.504], [4.048, 10.165, 14.636], [9.2, 4.45, 16.59], [2.864, 6.159, 15.765], [8.165, 9.579, 18.043], [-0.11, 2.761, 15.782], [0.068, 9.582, 15.973], [6.135, 3.223, 13.899], [8.343, 7.903, 19.998], [1.955, 3.336, 12.68], [9.769, 0.735, 16.079], [3.46, 8.886, 11.711], [1.448, 4.758, 16.591], [2.961, 7.463, 14.336], [5.55, 10.075, 10.767], [6.028, 6.15, 18.191], [8.326, 0.852, 19.783], [7.268, 1.658, 14.302], [3.946, 0.874, 16.189], [6.619, 0.875, 16.021], [1.464, 4.293, 18.496], [1.383, 5.265, 12.716], [3.206, 10.128, 9.402]]}, "run_times": ["melt and quench of 2 cells with the learned potential PET-MAD, 64 runs (169 atoms): 2,537 to 5,374 s each on 4 vCPUs (AMD EPYC, Intel Xeon).", "r²SCAN relaxation, 128 runs (169 atoms): 93 to 1,081 s each on 16 vCPUs (AMD EPYC, Intel Xeon).", "HSE06 single point, 4 runs (169 atoms): 486 to 819 s each on 16 vCPUs (AMD EPYC, Intel Xeon)."]}